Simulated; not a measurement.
{"formula": "LaYSeS", "space_group": "R3m", "property": "plasma frequency and Fermi velocity", "method": {"name": "r²SCAN", "program": "The DFT code and BoltzTraP2 26.3.1", "known_error": "In our tests on 28 metals, its plasma frequencies missed the measured ones by 13% in the median and were mostly too high, most of all in the magnets Fe and FeSn, at 1.7 and 2.6 times the measured."}, "notes": ["BoltzTraP2 interpolated the bands from 598 irreducible k-points. The sums over the Fermi surface are at 300 K, without spin–orbit coupling. The plasma frequency is Drude's, unscreened. All electrons are taken to have one mean free path λ, which isn't calculated. Correlations that make electrons heavier are left out."], "structure": {"cell": {"a": 4.079, "c": 20.566}, "sites": [["La", "3a", 0, 0, 0], ["Y", "3a", 0, 0, 0.4848], ["Se", "3a", 0, 0, 0.2362], ["S", "3a", 0, 0, 0.75]], "relaxed_in": "r²SCAN", "starting_structure": "a calculated one from the Alexandria database"}, "values": {"plasma_frequency_eV": 3.62, "rms_fermi_velocity_1e5_m_per_s": 5.6, "resistivity_times_mean_free_path_1e-16_ohm_m2": 23.1, "lowest_plasma_frequency_eV": 2.42, "highest_plasma_frequency_eV": 4.09, "resistivity_times_mean_free_path_along_best_axis_1e-16_ohm_m2": 18.7, "resistivity_times_mean_free_path_along_worst_axis_1e-16_ohm_m2": 43.4}, "ground_state": {"method": "r²SCAN", "program": "dft", "energy_above_hull_meV_per_atom": 6, "magnetic_order": "none"}, "notes_on_the_results": {"notes": ["The plasma frequency is 4.09 eV in the ab plane and 2.42 along c, with a root mean square of 3.62. On their own k-mesh, these sums have 0.39 states per eV and atom at the Fermi level.", "The resistivity times λ is 18.7 × 10⁻¹⁶ Ω m² in the ab plane and 43.4 along c, with a harmonic mean of 23.1."]}, "run_times": {"this_property": ["r²SCAN single point with band energies, 4 runs (4 atoms, 500 k-points): from 13 s (bands at 213 k-points) to 22 s (bands at 320 k-points) on 4 vCPUs (AMD EPYC), summing to 71 s.", "r²SCAN single point with band energies (4 atoms, 500 k-points, bands at 598 k-points): 10 s on 16 vCPUs (AMD EPYC).", "BoltzTraP2, band interpolation and Boltzmann transport, 3 runs (4 atoms, 3 bands): from 5 s (98 irreducible k-points) to 6 s (598 irreducible k-points) on 4 vCPUs (AMD EPYC), summing to 17 s.", "Together these used 8.5 vCPU-minutes."]}}